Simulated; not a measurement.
{"formula": "LaRhO3", "space_group": "Pnma", "property": "doping limits", "method": {"name": "r²SCAN supercells of the charged native defects, at one k-point, corrected for their size, and set against HSE06's band edges", "program": "VASP 6.6.1, with our DFT code for the band edges and the permittivity, and pydefect 0.10.1 for the correction", "known_error": "Where two crystals' limits differed by 0.75 eV or more, the one with the lower value had reached the higher measured carrier density in 26 of 26 p-type pairs, mostly against three oxides, and 36 of 47 n-type ones, and in wide gaps the limits can be too hopeful by 0.7 eV or more."}, "notes": ["The limits are from vacancies of La, Rh and O; interstitial La, Rh and O; the antisites O on La, O on Rh, La on O and Rh on O. Net charges are in brackets, with any spin. With its electrons paired, each is taken at its usual charges, or, if it has none, at growing charges of both signs, up to one that is too great for it, and beyond 4 only as far as its ions' full charges lead. Unpaired electrons are tried where one of those states has a level for them. A listed state needn't be the defect's stable one anywhere in the gap, and at a high charge may include carriers that the host traps beside it. The supercell has 80 atoms, and its images lie 11.0 Å apart. There, at one mean-value k-point, away from Γ, VASP relaxed 78 defect structures with PBEsol, and then, with r²SCAN, each defect's best at each charge that it held. A relaxation stops, often at its first step in the second functional, once it is predicted to gain under 4 meV more in the first or 8 meV in the second, and that gain is counted. One that runs out of steps may have up to 50 meV left. The size correction (after Kumagai and Oba) uses a static permittivity of 21 to 22 by axis.", "A limit is the Fermi level at which the first of these native defects costs nothing, and says nothing of whether a dopant dissolves or is shallow."], "caution": "The crystal's structure or ground state is in some doubt; see the notes after the results.", "values": {"host_band_gap_eV": 2.13, "p_type_limit_above_valence_band_eV": -1.6, "n_type_limit_below_conduction_band_eV": null, "growth_for_these_limits": "the best for each doping", "are_only_lower_bounds": true}, "structure": {"cell": {"a": 5.751, "b": 7.904, "c": 5.516}, "sites": [["La", "4c", 0.0616, 0.25, 0.4843], ["Rh", "4a", 0, 0, 0], ["O", "4c", 0.4759, 0.25, 0.5966], ["O", "8d", 0.2004, 0.5493, 0.6951]], "relaxed_in": "r²SCAN", "starting_structure": "a measured one from the Crystallography Open Database"}, "ground_state": {"method": "r²SCAN", "program": "our DFT code", "energy_above_hull_meV_per_atom": 0, "magnetic_order": "none"}, "notes_on_the_results": {"notes": ["Aligned by the mean electrostatic potential, HSE06's valence-band top lies 1.00 eV below r²SCAN's, and its conduction-band bottom 0.32 eV above r²SCAN's, whose gap is 0.81 eV with the supercell's settings. The chemical potentials are bounded by the crystal's competing phases, calculated in our DFT code with r²SCAN at 0 K, and by O₂ at 1000 K and 1 bar, with free energies from CODATA and the NIST-JANAF tables. Any lower form of its own formula is ignored.", "p-type limit: −1.60 eV, counted from the valence-band top into the gap, and so inside the band. Only with the Fermi level there would Rh on O (3+) cost nothing. This is in the growth that favours p-type doping most, with chemical potentials, counted from the elements at 0 K, of −7.56 eV for La, −1.09 eV for Rh and −1.10 eV for O, in equilibrium with O₂ gas at 1000 K and 1 bar and solid La₂O₃ from the Materials Project.", "In that growth, with the Fermi level at the valence-band top, the formation energies, in the order in which the donors would pin it, are 4.79 eV for Rh on O (3+), 5.98 eV for interstitial La (3+), 10.29 eV for La on O (5+, spin 1), 9.12 eV for La on O (4+, spin 3/2), 8.24 eV for La on O (3+, spin 1), 8.62 eV for La on O (2+, spin 1/2), 5.42 eV for interstitial Rh (+), 5.77 eV for Rh on O (+) and 9.76 eV for La on O (+). Where a defect costs more at a greater charge, by these energies it never takes that charge with the Fermi level in the gap. Rh on O (3+) has 2 O at 2.18 Å and 2 Rh at 2.23 Å, where O had 2 Rh at 2.05 Å and 2 La at 2.36 to 2.46 Å (of which 2 La are now 3.06 to 3.25 Å away), and lies 1.0 Å off the site.", "n-type limit: not settled, since a calculation gave no energy for interstitial O (2−), which might pin first. The structures that did settle put it at 0.53 eV or more, counted from the conduction-band bottom into the gap. With the Fermi level at that value, the Rh vacancy (3−) costs nothing. This is with chemical potentials, counted from the elements at 0 K, of −6.47 eV for La, 0.00 eV for Rh and −1.83 eV for O, in equilibrium with elemental Rh and solid La₂O₃ from the Materials Project.", "In that growth, with the Fermi level at the conduction-band bottom, the formation energies, in the order in which the acceptors would pin it, are −1.58 eV for the Rh vacancy (3−), 0.57 eV for the La vacancy (3−), 1.77 eV for O on Rh (3−), 4.50 eV for O on La (4−, spin 1/2), 2.46 eV for the La vacancy (2−, spin 1/2), 4.17 eV for O on La (3−), 4.79 eV for O on La (2−, spin 1/2), 4.73 eV for Rh on O (−) and 6.09 eV for O on La (−). Where a defect costs more at a greater charge, by these energies it never takes that charge with the Fermi level in the gap. Around the Rh vacancy (3−), its 6 nearest O (at first 2.07 Å away) move about 0.1 Å outwards.", "The O vacancy (2+), the O vacancy (+), interstitial Rh (3+), interstitial Rh (2+), O on La (+), O on Rh (+), La on O (6+), Rh on O (5+), Rh on O (2+), Rh on O (4+) and O on Rh (−) are left out, since each doesn't hold that charge here, and takes electrons from the valence band or from distant atoms. O on La (5−), O on Rh (5−), O on Rh (4−), La on O (−), Rh on O (3−) and Rh on O (2−) are left out, since each doesn't hold that charge here, and gives electrons to the conduction band or to distant atoms. Whether a defect holds a charge was tested only in PBEsol or r²SCAN, so a state that is left out might be held with the Fermi level between r²SCAN's band edge and HSE06's. The p-type limit lies beyond r²SCAN's own band edge, so such a state could pin the Fermi level sooner. Rh on La wasn't calculated, being neutral at the ions' usual charges. But such an added ion may take another charge, so a limit may be too hopeful. One of the runs for O on Rh (5−) gave no usable energy, so a cheaper form may have been missed. A hole or an electron in a wide orbital that is made of a band's own states is taken to move with that band's edge from r²SCAN to HSE06. The formation energies above include that change, which is 3.00 eV for La on O (5+, spin 1), 2.00 eV for La on O (4+, spin 3/2), 1.00 eV for the La vacancy (2−, spin 1/2) and 0.32 eV for O on La (4−, spin 1/2). Far inside a band, a charge state that wasn't calculated can form first. So may one that the defect doesn't hold at the band's edge. Such a limit can therefore be too hopeful, by up to about 1 eV.", "The remaining notes are on the crystal's structure and ground state.", "Learned potentials relaxed some other structures of this formula and put them higher, and DFT didn't calculate them, so one may still be lower.", "In our tests on compounds of Rh, Ir, Pd, Pt or Au with oxygen or a halogen, so narrow a gap in r²SCAN was typically 45 to 65% narrower than HSE06's, which may itself be too wide."]}, "run_times": {"this_property": ["Our DFT code, r²SCAN single point (20 atoms, 36 k-points): 9 s on 4 vCPUs (AMD EPYC).", "Our DFT code, HSE06 single point with band energies (20 atoms, 64 k-points, bands at 1 k-point): 3.4 min on 16 vCPUs (AMD EPYC).", "Our DFT code, r²SCAN single point with band energies (20 atoms, 90 k-points, bands at 4 k-points): 16 s on 4 vCPUs (AMD EPYC).", "Our DFT code, r²SCAN DFPT Γ-point phonons, permittivity and Born charges with their ground state (20 atoms, 96 k-points, further k-points of its own for the field's response): 2.0 min on 16 vCPUs (AMD EPYC).", "pydefect, finite-size charge corrections, 101 runs: 2 to 3 s each on 4 vCPUs, summing to 4.1 min.", "Its runs, timed or not, include those on the perfect crystal, and any on an element, but not those behind its hull of competing phases."]}}